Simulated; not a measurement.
{"series": "Wet etching by NH₃, with 3 further water molecules: Si–OH, with OH or OSiH₃ on the centre", "what_changes": "the number of OSiH₃ groups on the centre", "about": "These values are gathered from the members' own records, and the series may have further members that aren't given here. A pair of members is compared in the methods that have both. The methods disagree on it if two put it in opposite orders, each by more than any stated margin, and it's otherwise too close to tell if one is within that margin. Signs are counted likewise. A percentage is null where the mean size is within the margin. Agreement between methods doesn't show that they're right.", "quantities": [{"quantity": "the free-energy barrier at 25 °C, in kJ/mol, as the largest rise from the separate reactants, their complex or an intermediate", "methods_and_checks": ["Each cluster is a free molecule, whose name gives the bond that breaks after a dash, or as atoms 1 and 2 of its SMILES, and one step's rate isn't a film's etch rate. The functionals' values are def2-TZVPD single points by PySCF 2.15.1, in SMD water unless another continuum is named, on B3LYP-D4's structures, which a learned potential proposed, and with B3LYP-D4's vibrations. Any CCSD(T) is Psi4 1.11's DLPNO, with MP2's correction to the basis limit and ωB97M-V's solvation. The separate reactants are the cluster alone, and the etchant with its waters, each at 1 mol/L but for water, which is pure. Every method's barrier is along the path whose top is the lowest found by ωB97M-V, though it may start from a minimum beside that path, and every method's highest free energy is on that same path, which needn't be the lowest by the other methods. These calculations missed their check against measurements. ωB97M-V's barriers are 13 kJ/mol (17%) off on average for molecules in water, and order 49 of 53 clearly different pairs rightly, but its differences are about as far off as the measured ones are large. Against films' etch rates it's 27 kJ/mol (30%) off for Si, Ge and their compounds, and 44 (54%) too low for metals' oxides. It orders only 24 of 35 clear pairs of films rightly, and wrongly makes nitride faster than silica in dilute HF, and Ge slower than Si in H₂O₂."], "members": [{"member": "Si(OH)₃–OH", "note": "Associative.", "ωB97M-V": 110.9, "PBE0-D3(BJ)": 103.7, "r²SCAN-D4": 94.4, "LC-ωPBE-D3(BJ)": 108.2, "CCSD(T)": 119.4, "ωB97M-V in C-PCM": 112.1}, {"member": "Si(OSiH₃)₃–OH", "note": "Associative. Its record lists a doubt.", "ωB97M-V": 134.6, "PBE0-D3(BJ)": 127.9, "r²SCAN-D4": 121.1, "LC-ωPBE-D3(BJ)": 132.4, "ωB97M-V in C-PCM": 140.7}], "agreement": {"margin": 4.0, "all methods": {"on_each_member's_sign": {"agree": 2, "disagree": 0}, "on_each_pair's_order": {"agree": 1, "disagree": 0}}, "PBE0-D3(BJ) against ωB97M-V": {"on_each_member's_sign": {"agree": 2, "disagree": 0}, "on_each_pair's_order": {"agree": 1, "disagree": 0}, "mean_difference": -6.95, "mean_absolute_difference_as_percent_of_the_mean_size": 5.7, "mean_absolute_difference_in_changes_between_members_as_percent_of_their_mean_size": 2.1}, "r²SCAN-D4 against ωB97M-V": {"on_each_member's_sign": {"agree": 2, "disagree": 0}, "on_each_pair's_order": {"agree": 1, "disagree": 0}, "mean_difference": -15.0, "mean_absolute_difference_as_percent_of_the_mean_size": 12.2, "mean_absolute_difference_in_changes_between_members_as_percent_of_their_mean_size": 12.7}, "LC-ωPBE-D3(BJ) against ωB97M-V": {"on_each_member's_sign": {"agree": 2, "disagree": 0}, "on_each_pair's_order": {"agree": 1, "disagree": 0}, "mean_difference": -2.45, "mean_absolute_difference_as_percent_of_the_mean_size": 2.0, "mean_absolute_difference_in_changes_between_members_as_percent_of_their_mean_size": 2.1}, "ωB97M-V in C-PCM against ωB97M-V": {"on_each_member's_sign": {"agree": 2, "disagree": 0}, "on_each_pair's_order": {"agree": 1, "disagree": 0}, "mean_difference": 3.65, "mean_absolute_difference_as_percent_of_the_mean_size": 3.0, "mean_absolute_difference_in_changes_between_members_as_percent_of_their_mean_size": 20.7}}}, {"quantity": "the path's highest free energy above the separate reactants at 25 °C, in kJ/mol", "methods_and_checks": ["Each cluster is a free molecule, whose name gives the bond that breaks after a dash, or as atoms 1 and 2 of its SMILES, and one step's rate isn't a film's etch rate. The functionals' values are def2-TZVPD single points by PySCF 2.15.1, in SMD water unless another continuum is named, on B3LYP-D4's structures, which a learned potential proposed, and with B3LYP-D4's vibrations. Any CCSD(T) is Psi4 1.11's DLPNO, with MP2's correction to the basis limit and ωB97M-V's solvation. The separate reactants are the cluster alone, and the etchant with its waters, each at 1 mol/L but for water, which is pure. Every method's barrier is along the path whose top is the lowest found by ωB97M-V, though it may start from a minimum beside that path, and every method's highest free energy is on that same path, which needn't be the lowest by the other methods. These calculations missed their check against measurements. ωB97M-V's barriers are 13 kJ/mol (17%) off on average for molecules in water, and order 49 of 53 clearly different pairs rightly, but its differences are about as far off as the measured ones are large. Against films' etch rates it's 27 kJ/mol (30%) off for Si, Ge and their compounds, and 44 (54%) too low for metals' oxides. It orders only 24 of 35 clear pairs of films rightly, and wrongly makes nitride faster than silica in dilute HF, and Ge slower than Si in H₂O₂."], "members": [{"member": "Si(OH)₃–OH", "ωB97M-V": 110.9, "PBE0-D3(BJ)": 103.7, "r²SCAN-D4": 94.4, "LC-ωPBE-D3(BJ)": 108.2, "CCSD(T)": 119.4, "ωB97M-V in C-PCM": 112.1}, {"member": "Si(OSiH₃)₃–OH", "ωB97M-V": 134.6, "PBE0-D3(BJ)": 127.9, "r²SCAN-D4": 121.1, "LC-ωPBE-D3(BJ)": 132.4, "ωB97M-V in C-PCM": 140.7}], "agreement": {"margin": 4.0, "all methods": {"on_each_member's_sign": {"agree": 2, "disagree": 0}, "on_each_pair's_order": {"agree": 1, "disagree": 0}}, "PBE0-D3(BJ) against ωB97M-V": {"on_each_member's_sign": {"agree": 2, "disagree": 0}, "on_each_pair's_order": {"agree": 1, "disagree": 0}, "mean_difference": -6.95, "mean_absolute_difference_as_percent_of_the_mean_size": 5.7, "mean_absolute_difference_in_changes_between_members_as_percent_of_their_mean_size": 2.1}, "r²SCAN-D4 against ωB97M-V": {"on_each_member's_sign": {"agree": 2, "disagree": 0}, "on_each_pair's_order": {"agree": 1, "disagree": 0}, "mean_difference": -15.0, "mean_absolute_difference_as_percent_of_the_mean_size": 12.2, "mean_absolute_difference_in_changes_between_members_as_percent_of_their_mean_size": 12.7}, "LC-ωPBE-D3(BJ) against ωB97M-V": {"on_each_member's_sign": {"agree": 2, "disagree": 0}, "on_each_pair's_order": {"agree": 1, "disagree": 0}, "mean_difference": -2.45, "mean_absolute_difference_as_percent_of_the_mean_size": 2.0, "mean_absolute_difference_in_changes_between_members_as_percent_of_their_mean_size": 2.1}, "ωB97M-V in C-PCM against ωB97M-V": {"on_each_member's_sign": {"agree": 2, "disagree": 0}, "on_each_pair's_order": {"agree": 1, "disagree": 0}, "mean_difference": 3.65, "mean_absolute_difference_as_percent_of_the_mean_size": 3.0, "mean_absolute_difference_in_changes_between_members_as_percent_of_their_mean_size": 20.7}}}, {"quantity": "the free energy of the whole reaction with the neutral reagent, between separate molecules with no explicit water at 25 °C, in kJ/mol", "methods_and_checks": ["Each cluster is a free molecule, whose name gives the bond that breaks after a dash, or as atoms 1 and 2 of its SMILES, and one step's rate isn't a film's etch rate. The functionals' values are def2-TZVPD single points by PySCF 2.15.1, in SMD water unless another continuum is named, on B3LYP-D4's structures, which a learned potential proposed, and with B3LYP-D4's vibrations. Any CCSD(T) is Psi4 1.11's DLPNO, with MP2's correction to the basis limit and ωB97M-V's solvation. The separate reactants are the cluster alone, and the etchant with its waters, each at 1 mol/L but for water, which is pure.", "Against eight measured equilibria, ωB97M-V's net reactions are 28 kJ/mol (109%) too favourable for the four in which HF replaces a borate's OH, and 6 (47%) off on average for the rest."], "members": [{"member": "Si(OH)₃–OH", "ωB97M-V": 44.4, "PBE0-D3(BJ)": 42.2, "r²SCAN-D4": 47.3, "LC-ωPBE-D3(BJ)": 41.1, "CCSD(T)": 44.9, "ωB97M-V in C-PCM": 50.0}, {"member": "Si(OSiH₃)₃–OH", "ωB97M-V": 44.1, "PBE0-D3(BJ)": 41.9, "r²SCAN-D4": 46.9, "LC-ωPBE-D3(BJ)": 40.6, "CCSD(T)": 45.5, "ωB97M-V in C-PCM": 50.6}], "agreement": {"margin": 4.0, "all methods": {"on_each_member's_sign": {"agree": 2, "disagree": 0}, "on_each_pair's_order": {"agree": 0, "disagree": 0, "too_close_to_tell": 1}}, "PBE0-D3(BJ) against ωB97M-V": {"on_each_member's_sign": {"agree": 2, "disagree": 0}, "on_each_pair's_order": {"agree": 0, "disagree": 0, "too_close_to_tell": 1}, "mean_difference": -2.2, "mean_absolute_difference_as_percent_of_the_mean_size": 5.0, "mean_absolute_difference_in_changes_between_members_as_percent_of_their_mean_size": null}, "r²SCAN-D4 against ωB97M-V": {"on_each_member's_sign": {"agree": 2, "disagree": 0}, "on_each_pair's_order": {"agree": 0, "disagree": 0, "too_close_to_tell": 1}, "mean_difference": 2.85, "mean_absolute_difference_as_percent_of_the_mean_size": 6.4, "mean_absolute_difference_in_changes_between_members_as_percent_of_their_mean_size": null}, "LC-ωPBE-D3(BJ) against ωB97M-V": {"on_each_member's_sign": {"agree": 2, "disagree": 0}, "on_each_pair's_order": {"agree": 0, "disagree": 0, "too_close_to_tell": 1}, "mean_difference": -3.4, "mean_absolute_difference_as_percent_of_the_mean_size": 7.7, "mean_absolute_difference_in_changes_between_members_as_percent_of_their_mean_size": null}, "CCSD(T) against ωB97M-V": {"on_each_member's_sign": {"agree": 2, "disagree": 0}, "on_each_pair's_order": {"agree": 0, "disagree": 0, "too_close_to_tell": 1}, "mean_difference": 0.95, "mean_absolute_difference_as_percent_of_the_mean_size": 2.1, "mean_absolute_difference_in_changes_between_members_as_percent_of_their_mean_size": null}, "ωB97M-V in C-PCM against ωB97M-V": {"on_each_member's_sign": {"agree": 2, "disagree": 0}, "on_each_pair's_order": {"agree": 0, "disagree": 0, "too_close_to_tell": 1}, "mean_difference": 6.05, "mean_absolute_difference_as_percent_of_the_mean_size": 13.7, "mean_absolute_difference_in_changes_between_members_as_percent_of_their_mean_size": null}}}]}